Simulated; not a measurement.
{"formula": "VFe4Pd", "space_group": "F-43m", "property": "optical response and colour of a metal", "method": {"name": "r²SCAN", "program": "dft", "known_error": "In our tests on 21 metals, its reflectance near 633 nm missed the measured one by 4 percentage points in the median, but by 19 to 28 in copper, TiN and AuAl₂, and in an earlier test by 38 in VN."}, "notes": ["The spectrum is that of independent particles, without local fields or spin–orbit coupling. The free electrons' damping isn't calculated, but taken as 0.1 eV. The transitions between bands are smeared by 0.1 eV, and their lifetimes, which would smooth peaks and dips, are left out.", "A reflectance is a flat surface's at normal incidence, and the colour is that of its mirror reflection in daylight. They and ε are means over polarisations. The film is free-standing and has that mean ε, and the sunlight is AM1.5G. The sphere is far smaller than the wavelength, and a value for a range is a mean over photon energy.", "These are the figures of the magnetic order that is given, and can change much with that order. The plasma energy and colour can be far off if the moments are false.", "The lowest plasmon is taken as the first energy at which ε₁ rises through zero with an ε₂ under 2, or under 5 if that zero is sharp. The strongest peak of energy loss can lie far higher. Over 8 eV ε₁ often grazes zero, so the plasmon can be many eV wide, and another zero could have counted. Its energy hasn't been tested against measurement.", "The remaining notes are on the crystal's structure and ground state.", "r²SCAN puts the magnetic metals Cr, Fe and Co too low in energy beside many of their compounds, so one that has been made can seem unstable, most of all where that element is among its competing phases.", "r²SCAN can give a metal moments that are too large, or that the real one lacks, and can choose the wrong order."], "structure": {"cell": {"a": 6.768}, "sites": [["V", "4a", 0, 0, 0], ["Fe", "16e", 0.6258, 0.6258, 0.6258], ["Pd", "4c", 0.25, 0.25, 0.25]], "relaxed_in": "r²SCAN", "starting_structure": "a calculated one from the Alexandria database"}, "values": {"unscreened_plasma_energy_of_free_electrons_eV": 3.74, "lowest_plasmon_eV": 9.26, "interband_onset_eV": null, "reflectance_percent": {"450 nm": 57, "550 nm": 59, "633 nm": 57, "650 nm": 57}, "permittivity_at_633_nm": {"ε1": -0.24, "ε2": 25}, "interband_ε2": {"0.5 eV": 44, "0.75 eV": 65, "1 eV": 67, "1.25 eV": 46, "1.5 eV": 33, "2 eV": 25, "3 eV": 17, "5 eV": 7.5}, "plasmonic_quality_−ε1/ε2_at_633_nm": 0.01, "colour_CIELAB": {"L*": 81, "a*": 0, "b*": 1, "C*": 1}, "sunlight_absorbed_by_an_opaque_piece_percent": 37, "daylight_through_a_10_nm_film_percent": 18, "absorption_of_a_small_sphere_in_water_um2_per_um3": {"400 to 700 nm": 13, "700 to 1350 nm": 3.8}, "mean_interband_ε2_from_800_to_2500_nm": 53}, "ground_state": {"method": "r²SCAN", "program": "dft", "energy_above_hull_meV_per_atom": 90, "magnetic_order": "ferrimagnetic"}, "notes_on_the_results": {"notes": ["The mean ε₁ first rises through zero at 0.46 eV, but with an ε₂ of 58 that is too damped to count as a plasmon. The lowest zero that is sharp, or has little loss, is the plasmon at 9.26 eV.", "Up to 8 eV, the mean ε₂ of the transitions between bands has a local peak of 82 at 0.9 eV. It is already over 1 at 0.3 eV, the lowest energy that is looked at, so no onset is given. A clear window, in which it stays under 1 just above the plasmon, is looked for only where the plasmon lies under 5 eV.", "The absorption of a small sphere of it in water has no strong, clear peak between 0.5 and 5 eV, but rises to 67 μm² per μm³ by 5 eV. The sphere's plasmon needs ε₁ near −3.5 and a small ε₂."]}, "run_times": {"this_property": ["r²SCAN single point with independent-particle optics (6 atoms, 11×11×11 k-mesh, 109 bands, k·p interpolation between the k-points, spin-polarised): 93 s on 4 vCPUs (Intel Xeon)."]}}